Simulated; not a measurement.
{"film": "CuAl2", "face": "θ-CuAl₂(001)", "precursor": "[CuI]3", "co_reactants": ["AlH(CH3)2"], "about": "A calculated cycle of thermal atomic layer deposition (ALD), in growth on one face of the film itself, so it says nothing of nucleation on another material. Its values are calculated, and use a measurement only where they say so. The precursor and the process may never have been tried, and volatility wasn't calculated. * marks an adsorbed species, (g) a gas and (s) a solid. Formulas show which atoms are joined, and no multiple bonds.", "caveat": "In rev-vdW-DF2's tests of this slab with Cl, CO and an adatom, a finer k-mesh than the energies' moved an energy of adsorption by up to 0.07 eV (5.8%), a wider cell (where the site was the same) by 0.02 eV (1.8%), and more held layers by 0.10 eV (8.0%), where the percentages are of those energies' mean size. The film is taken to be this form of the crystal, though it may grow in another, or be amorphous.", "series": ["Thermal ALD on θ-CuAl₂(001) with AlH(CH3)2, in which the metal's precursor changes", "Thermal ALD on θ-CuAl₂(001) from [CuI]3, in which the co-reactant changes", "Thermal ALD from [CuI]3 and AlH(CH3)2, in which the film or its face changes"], "conditions": "[CuI]3 at 10 Pa for 2 s, then AlH(CH3)2 at 100 Pa for 10 s, each followed by 5 s in vacuum. Single CuI units are in equilibrium with larger molecules, which are taken to land as such units with no barrier. Single AlH(CH3)2 units are in equilibrium with larger molecules, which are taken to land as such units with no barrier.", "method": {"slab": "The slab was cut from the crystal at rev-vdW-DF2's lattice (a = 6.044, c = 4.870 Å), and is 7.1 Å thick, with its lowest 55% of atoms held and Al outermost. In rev-vdW-DF2 it had the lowest surface energy of 29 endings of 9 low-index faces that aren't polar, each in its smallest cell, at chemical potentials midway between those of the film's equilibria with its two neighbouring solids.", "dft": "Plane-wave PAW DFT in our DFT code. Each adsorbed fragment and each step was calculated alone on a slab about 11 to 14 Å wide. Learned potentials proposed poses and paths, and rev-vdW-DF2 gave the structures and the adsorbates' harmonic vibrations. r²SCAN+rVV10, optB88-vdW and RPBE are single points on those. optB88-vdW is close kin to rev-vdW-DF2, so their agreement shows little. RPBE has no dispersion, and can leave a molecule unbound on those structures, which acts as a false barrier to its landing, so its kinetics means little for bulky precursors.", "network": "The steps were listed by rule: the loss of each ligand, the scissions of small fragments, chosen transfers of H and of ligands, and the ways to volatile products. A step outside that list may be faster. A metal complex or silane that any of our cycles doses is taken only in the pose in which it lands, even where a step makes it on the face. Some have a form that is lower by 0.2 to about 2 eV, so such a step can be far too slow. No step here joins C* to C2*, which can matter. The co-reactant by itself runs on all this cycle's steps, which depend on the precursor's ligands, so its own deposit, and whether growth counts as self-limited, can differ greatly between cycles on one face.", "rates": "Harmonic transition-state theory, on the adsorbates' own modes less a saddle's lowest, with those under 50 cm⁻¹ raised to that, and ideal gases with their full entropy. There's no tunnelling, and equivalent paths count once. Diffusion and a molecule's landing in its adsorbed state are assumed to have no barrier. An atom joins or leaves a solid, with no barrier, as a bare adatom. On a flat face a lone one usually lies well above the solid, so the last ligand may leave more easily at a real step or island. A metal atom can also do so with one of the face's O, as at a kink, and in a further run with one halogen. Either can give etching, which may or may not be real. Where DFT's layers of a compound film's own elements, or of Al or Zn, gather into islands, atoms also pass straight between those and the solids, which can speed etching as well as growth, though a step's values are a lone adatom's. Other atoms first have to leave theirs.", "simulation": "Our own mean-field rate equations, with 15 sites a nm² and nothing fitted to measurements, ran from the clean face for up to 100 cycles. Residues can go on building up for thousands, so even a growth that isn't marked as still changing may later fall, or stop. By-products never return, one with a metal, Si or B but no C or H leaves no faster than its vapour pressure in that functional allows (where it isn't also a reactant, and the calculated solids and 100 Pa of O2 can make it up; RPBE's is often many powers of ten above the others', and can give false etching), and the face keeps its structure. In a cycle, residues stay on top and block the face, and a solid that their chemical potentials favour is only noted. The precursor was also run by itself, on the steps that all its cycles on this face share, and once more with its metal's carbides, nitrides, oxides and phosphides free to grow and one atomic layer of the film within reach. Any carbon of its own can also become graphite, with no barrier, in a third such run, and in no other. In those three its own O, and its N except on a nitride, are crowded as its other fragments are. No other solid has a surface of its own, so the model can miss the growth of an oxide that ends a real window. The cycles ended sooner only where they repeated exactly, or were very slow to integrate. Any others are marked as still changing if their deposit varied by over 5% plus 0.005 atoms a nm² in the last 30, unless they swing. A swing's mean can depend on the time steps. The metal and each calculated compound of the film's two elements can grow, with no barrier to nucleation or to mixing, though a bare metal atom reaches a compound only through its pure solid, and one atomic layer of the earlier film can react in each cycle, or in the whole of a reactant's run by itself. Many windows rest on that depth. Bare foreign adatoms that are under 1e-20 a site name no solid, unless the face also holds islands of them, or bare carbon chains.", "crowding": "A fragment's binding weakens as in DFT's layers of it, or of one with the same two or more atoms other than H, and steeply beyond the densest, which a small cell can make too sharp for a large ligand. Any other, and NH3, is raised by the layer's spreading pressure times its van der Waals footprint, and if it's volatile by at most its binding. Any attraction in DFT's layers is left out, unless single atoms gather into islands. A gas with a calculated vapour pressure counts as volatile above 1e-4 Pa, a sharp switch that can itself start or stop the growth. Only this cycle's own layers lend their curves, so another cycle on this face may crowd the same fragment differently. A molecule that may lie on top of the layer takes almost no room, so one that evaporates slowly can pile up past a layer. A metal complex's saddle is raised as its reactants are, and any other by the mean of its two sides. There are no hydrogen bonds between unlike species, so NH3 and H2O are hindered too much. In 5678 of our rev-vdW-DF2 calculations of a fragment or a saddle in a layer of another, made after this rule was chosen, the mean rise was 0.52 eV, and 0.80 eV by this rule, whose mean error was 0.50 eV (77% of the rises' mean size). 40% of those layers were of O, CO, Cl or F, and 75% on pure metals. A full layer can jam, since a step's products need their whole size in it, which can give a false lack of growth. Growth can be very sensitive to those sizes: making one residue 7% smaller cut one cycle's a hundredfold, and giving fragments that differ only in H their own sizes, in place of one, moved some onsets by over 200 K, in several functionals alike. The model also assumes that H crowds only H, that bare metal atoms crowd only each other, that a co-reactant's own O, N, halogen, Si, B, Al or Zn species crowd only each other (but for O beside a halide or oxide precursor), and that all the rest crowd each other. In DFT's layers those groups do crowd each other. The assumption stands in for a real layer's defects and for reactions on top of it, so the groups' amounts can add up to more than a real face holds. One further run has a single group."}, "checks_against_measurements": ["This model missed our pass mark against published processes (70% of each outcome right, and temperatures within 50 K, better than guessing their median and 75% in order). So did an earlier version, whose cases guided its changes. It ran at its own doses, on flat faces, and is fitted to no case, but wasn't built blind to any. Growth counted, self-limited or not, at any temperature that the paper tried, unless one foreign solid stayed favoured. The figures are rev-vdW-DF2's. Its new cases are too few for a pass. Of 6 processes that grew the metal, it grew it in 3, but all of those are just old cases with one more dose. In 6 that grew an oxide or a nitride, it grew no metal, but nothing else either. For 7 precursors, its temperatures of decomposition were a mean 219 K from the published ones (42% of the absolute temperature; +162 K with its sign), or 120 K (23%; +40 K) if their carbon can become graphite, against 85 K for guessing their median. Many of the published ones are only upper bounds, and one is disputed. On the old cases, which are no test of the changes, it grew the metal in 19 of the 24 that did (RPBE in 4, and rev-vdW-DF2 in 2 if every adsorbate crowds every other), and wrongly in 3 of the 11 that didn't. It was off by 78 K (16%; +58 K) in 18 lowest reported temperatures of growth, against 47 K for guessing, and by 267 K (50%; +255 K) in 8 of decomposition, or 126 K (24%; +37 K) with graphite, against 86 K. Temperatures outside 50 to 650 °C count as those ends, and without graphite 9 of the 15 precursors didn't decompose below 650 °C. Most of the processes that grew the metal burn the ligands of Ru, Rh or Ir, and none confirms the model's growth from a chloride, or of a silicide or an aluminide.", "Against the tabulated enthalpies of 26 whole reactions of 12 precursors (halides, carbonyls and RuO₄), for each molecule of precursor, the mean absolute error was 1.57 eV (47% of the mean size) in rev-vdW-DF2, 1.59 (47%) in r²SCAN+rVV10, 1.94 (57%) in optB88-vdW and 1.76 (52%) in RPBE. Every one was too far uphill in every method, so the methods' spread doesn't show this error. VASP repeated three of them in all but RPBE, and was a further 0.05 to 0.36 eV uphill (2% to 13% of the error). In rev-vdW-DF2, 93 differences between them of over 0.3 eV (5.1 on average) were 15% off, and 95% had the right sign. So rev-vdW-DF2 missed our pass mark (0.5 eV and 15%). For 3 that burn two precursors' ligands, the mean absolute error was 5.53 eV (8.9% of the mean size) in rev-vdW-DF2, 4.46 (7.1%) in r²SCAN+rVV10, 5.67 (9.1%) in optB88-vdW and 4.88 (7.8%) in RPBE. So rev-vdW-DF2 missed our pass mark (the same).", "Against 15 barriers of small molecules on Ru, Rh, Ir and NiAl, derived from measurements (three are those of functionals that match molecular beams, one of them RPBE), the mean absolute error was 0.41 eV (46% of the mean size) in rev-vdW-DF2, 0.50 (55%) in r²SCAN+rVV10, 0.35 (39%) in optB88-vdW and 0.16 (18%) in RPBE. On average rev-vdW-DF2 put the 7 from the gas 0.56 eV (77%) too low, the 5 splittings on the surface 0.29 eV (31%) too low and the 3 recombinations 0.28 eV (22%) too high. In rev-vdW-DF2, 29 differences between them of over 0.2 eV (0.87 on average) were 58% off, and 86% had the right sign. So rev-vdW-DF2 missed our pass mark (0.2 eV and 25%, with differences under 50% off and 85% right in sign). RPBE met it. Trends between faces are barely tested. No measured case had a halogen, a precursor or a large ligand, or was on Mo or a silicide.", "Against 9 binding energies of H, O and small molecules on Ru, Rh and Ir, derived from measurements, the mean absolute error was 0.33 eV (29% of the mean size) in rev-vdW-DF2, 0.49 (43%) in r²SCAN+rVV10, 0.33 (29%) in optB88-vdW and 0.29 (25%) in RPBE. In rev-vdW-DF2, all of them were too strong. RPBE's error is mostly that of NH₃ and two alkanes, which it binds too weakly or not at all. In rev-vdW-DF2, 7 differences between them of over 0.2 eV (0.61 on average) were 25% off, and 100% had the right sign. So rev-vdW-DF2 missed our pass mark (0.2 eV and 25%, with differences under 50% off and 85% right in sign). Trends between faces are barely tested. No measured case had a halogen, a precursor or a large ligand, or was on Mo or a compound."], "this_network": {"fragments": 46, "steps": {"with a saddle": 71, "with no saddle on their lowest proposed path": 1, "with an estimated top": 2, "dropped, since a fragment of theirs falls apart by itself": 1, "left out for want of a value": 1}, "layers": 10, "left_out": ["AlI* + H* → Al* + HI*"]}, "how_steps_are_given": "Each functional's list is the reaction energy and the barrier (electronic, in eV), and log10 of the rate constant per second at 200, 300 and 400 °C. All are for the bare face, and count from reactants that lie apart, so crowding changes them. A rate is the constant times each reactant's coverage, and a landing's is for one site at its dose's pressure. The bonds and the prefactor are rev-vdW-DF2's, and the prefactor goes with the electronic barrier at 300 °C. The lists of fastest steps rank only scissions, chosen transfers and desorption, and not additions or most other reverse steps, which may be faster.", "cycle": {"simulation": "rev-vdW-DF2's at 50 °C", "outcome": "unlimited growth; a dose converts or removes nearly all of the main solid within reach, so the amounts may depend on that assumed depth; the co-reactant by itself, from the clean face, goes on depositing its own metal", "its last cycle's balance for each Cu atom, to two figures, without traces but with side reactions, which an endless supply of gas can make huge": "3.5 [AlH(CH3)2]2(g) + 0.3 [CuI]3(g) → CuAl2(s) + 4.4 Al(CH3)3(g) + 0.39 Al(CH3)2I(g) + 0.089 Al(CH3)I2(g) + 0.14 AlI3(g) + 3.5 H2(g)", "route": "One closed route along that cycle's net flows, for one unit of CuAl2. Others run beside it, so its net reaction needn't be the balance.", "net": {"reaction": "7/2 [AlH(CH3)2]2(g) + 1/3 [CuI]3(g) → CuAl2(s) + 4 Al(CH3)3(g) + Al(CH3)2I(g) + 7/2 H2(g)", "electronic energy, and free energy at 200, 300 and 400 °C with each gas at 1 bar, in eV": {"rev-vdW-DF2": [0.79, -2.59, -3.23, -3.88], "r²SCAN+rVV10": [1.0, -2.38, -3.02, -3.67], "optB88-vdW": [1.24, -2.14, -2.78, -3.43], "RPBE": [0.71, -2.66, -3.31, -3.96]}, "agreement": "The functionals agree on the sign at 300 °C, where they differ by up to 0.53 eV, or 17% of its mean size.", "by_other_methods": {"about": "Enthalpy at 298 K, partly from measurement. The gases and the solid's free atoms are in each method, in Gaussians, with rev-vdW-DF2's vibrations. The atoms condense by their elements' measured enthalpies of sublimation (CRC Handbook, 2000), and a compound forms from its elements in rev-vdW-DF2. It has no spin–orbit coupling, whose lowering of a heavy atom would put deposition further downhill. No rate or simulation uses it. Against the tabulated enthalpies of 12 reductions of gaseous halides and oxides by H₂, the mean absolute error was 0.46 eV (20% of the mean size) in ωB97M-V, 0.55 (23%) in ωB97M(2) and 0.35 (15%) in CCSD(T). So ωB97M-V missed our pass mark (0.5 eV and 15%). On the 26 reactions by which the slabs' methods were checked, the mean absolute error was 0.72 eV (21% of the mean size) in ωB97M-V, 0.85 (25%) in ωB97M(2) and 0.32 (9.4%) in CCSD(T). On the 3 that burn ligands, the mean absolute error was 1.68 eV (2.7% of the mean size) in ωB97M-V, 1.68 (2.7%) in ωB97M(2) and 0.32 (2.1%) in CCSD(T) (on the 1 that gave a value). No scored case had Rh or Ir.", "enthalpy_at_25_°C_eV": {"CCSD(T)": 1.08, "ωB97M-V": 0.92, "ωB97M(2)": 1.17}}}, "doses": [{"dose": "[CuI]3", "sum": "1/3 [CuI]3(g) → Cu(s) + I*", "steps": [{"step": "[CuI]3(g) → 3 CuI*", "times": "1/3", "rev-vdW-DF2": [-4.29, 0.0, 3.5, 3.5, 3.5], "r²SCAN+rVV10": [-4.46, 0.0, 3.5, 3.5, 3.4], "optB88-vdW": [-4.29, 0.0, 3.5, 3.5, 3.4], "RPBE": [-3.03, 0.0, 3.5, 3.5, 3.5]}, {"step": "CuI* → Cu* + I*", "rev-vdW-DF2": [0.22, 0.31, 8.7, 9.3, 9.7], "r²SCAN+rVV10": [0.01, 0.12, 10.7, 11.0, 11.1], "optB88-vdW": [0.21, 0.28, 9.0, 9.5, 9.9], "RPBE": [0.34, 0.42, 7.5, 8.3, 8.9], "bonds_at_the_saddle": "Cu–I 3.01 Å", "log10_prefactor": 12.0}, {"step": "Cu* → Cu(s)", "reaction_energy_eV": {"rev-vdW-DF2": -0.4, "r²SCAN+rVV10": -0.4, "optB88-vdW": -0.36, "RPBE": -0.32}}]}, {"dose": "AlH(CH3)2", "sum": "Cu(s) + 7/2 [AlH(CH3)2]2(g) + I* → CuAl2(s) + 4 Al(CH3)3(g) + Al(CH3)2I(g) + 7/2 H2(g)", "steps": [{"step": "[AlH(CH3)2]2(g) → 2 AlH(CH3)2*", "times": "7/2", "rev-vdW-DF2": [-1.52, 0.0, 4.8, 4.4, 2.9], "r²SCAN+rVV10": [-1.68, 0.0, 4.9, 4.8, 4.2], "optB88-vdW": [-1.56, 0.0, 4.8, 4.5, 3.1], "RPBE": [-0.58, 0.0, 4.7, 3.1, 1.5]}, {"step": "AlH(CH3)2* → Al(CH3)2* + H*", "times": "4", "rev-vdW-DF2": [0.43, 0.45, 8.0, 8.8, 9.4], "r²SCAN+rVV10": [0.43, 0.61, 7.0, 8.1, 8.9], "optB88-vdW": [0.48, 0.48, 7.5, 8.4, 9.1], "RPBE": [0.51, 0.51, 7.1, 8.1, 8.8], "bonds_at_the_saddle": "Al–H 2.59 Å", "log10_prefactor": 12.8}, {"step": "AlH(CH3)2* → AlH(CH3)* + CH3*", "times": "2", "rev-vdW-DF2": [-0.07, 0.17, 9.7, 10.0, 10.2], "r²SCAN+rVV10": [0.03, 0.1, 10.4, 10.6, 10.7], "optB88-vdW": [-0.15, 0.22, 9.1, 9.5, 9.8], "RPBE": [-0.19, 0.28, 8.5, 9.0, 9.4], "bonds_at_the_saddle": "Al–C 2.66 Å", "log10_prefactor": 11.5}, {"step": "AlH(CH3)2* + I* → AlH(CH3)2I*", "rev-vdW-DF2": [0.04, 0.04, 11.5, 11.6, 11.6], "r²SCAN+rVV10": [0.21, 0.21, 10.4, 10.9, 11.1], "optB88-vdW": [-0.05, 0.0, 11.8, 11.8, 11.8], "RPBE": [-0.05, 0.09, 10.9, 11.1, 11.2], "bonds_at_the_saddle": "Al–I 4.20 Å", "log10_prefactor": 11.9}, {"step": "AlH(CH3)2I* → Al(CH3)2I* + H*", "rev-vdW-DF2": [0.17, 0.37, 8.7, 9.4, 9.8], "r²SCAN+rVV10": [0.18, 0.38, 8.6, 9.3, 9.7], "optB88-vdW": [0.2, 0.41, 8.3, 9.0, 9.5], "RPBE": [0.27, 0.5, 7.4, 8.3, 8.9], "bonds_at_the_saddle": "Al–H 2.49 Å", "log10_prefactor": 12.6}, {"step": "Al(CH3)2I* → Al(CH3)2I(g)", "rev-vdW-DF2": [1.43, 1.43, 2.9, 5.3, 7.1], "r²SCAN+rVV10": [1.52, 1.52, 1.9, 4.5, 6.4], "optB88-vdW": [1.48, 1.48, 2.3, 4.9, 6.6], "RPBE": [0.6, 0.6, 11.7, 12.7, 13.1], "log10_prefactor": 17.9}, {"step": "AlH(CH3)* → Al(CH3)* + H*", "times": "2", "rev-vdW-DF2": [0.34, 0.5, 8.5, 9.4, 10.1], "r²SCAN+rVV10": [0.33, 0.6, 7.5, 8.6, 9.3], "optB88-vdW": [0.43, 0.48, 8.7, 9.6, 10.2], "RPBE": [0.37, 0.44, 9.2, 10.0, 10.6], "bonds_at_the_saddle": "Al–H 3.47 Å", "log10_prefactor": 13.9}, {"step": "Al(CH3)* → Al* + CH3*", "times": "2", "rev-vdW-DF2": [-0.18, 0.32, 8.5, 9.1, 9.4], "r²SCAN+rVV10": [-0.04, 0.44, 7.2, 8.0, 8.5], "optB88-vdW": [-0.23, 0.31, 8.6, 9.1, 9.5], "RPBE": [-0.16, 0.45, 7.1, 7.9, 8.5], "bonds_at_the_saddle": "Al–C 2.38 Å", "log10_prefactor": 11.9}, {"step": "Al(CH3)2* + CH3* → Al(CH3)3*", "times": "4", "rev-vdW-DF2": [0.06, 0.23, 9.2, 9.7, 10.0], "r²SCAN+rVV10": [0.05, 0.16, 10.0, 10.3, 10.5], "optB88-vdW": [0.02, 0.25, 9.0, 9.4, 9.8], "RPBE": [0.09, 0.38, 7.6, 8.3, 8.8], "bonds_at_the_saddle": "Al–C 2.66 Å", "log10_prefactor": 11.6}, {"step": "Al(CH3)3* → Al(CH3)3(g)", "times": "4", "rev-vdW-DF2": [0.98, 0.98, 7.4, 9.1, 10.2], "r²SCAN+rVV10": [1.14, 1.14, 5.8, 7.7, 9.1], "optB88-vdW": [1.03, 1.03, 6.9, 8.7, 9.9], "RPBE": [0.21, 0.21, 13.0, 13.1, 13.1], "log10_prefactor": 17.7}, {"step": "1/2 Cu(s) + Al* → 1/2 CuAl2(s)", "times": "2", "reaction_energy_eV": {"rev-vdW-DF2": -0.31, "r²SCAN+rVV10": -0.4, "optB88-vdW": -0.26, "RPBE": -0.27}}, {"step": "2 H* → H2*", "times": "7/2", "rev-vdW-DF2": [0.13, 0.76, 5.3, 6.6, 7.6], "r²SCAN+rVV10": [0.1, 0.66, 6.5, 7.6, 8.4], "optB88-vdW": [0.22, 0.9, 3.9, 5.5, 6.6], "RPBE": [0.07, 0.81, 4.8, 6.2, 7.2], "bonds_at_the_saddle": "H–H 1.10 Å", "log10_prefactor": 13.3}, {"step": "H2* → H2(g)", "times": "7/2", "rev-vdW-DF2": [0.05, 0.05, 11.3, 11.2, 11.2], "r²SCAN+rVV10": [0.05, 0.05, 11.3, 11.3, 11.2], "optB88-vdW": [0.06, 0.06, 11.2, 11.1, 11.1], "RPBE": [-0.01, 0.0, 12.0, 11.8, 11.6], "log10_prefactor": 11.7}]}]}, "competing_reactions": {"fastest_steps_of_each_reactant_and_ligand": {"CuI*": [{"step": "CuI* → Cu* + I*", "values": "as above"}, {"step": "CuI* + Al* → AlI* + Cu*", "note": "Its top is the highest of several saddles.", "rev-vdW-DF2": [0.44, 0.44, 8.2, 9.1, 9.7], "r²SCAN+rVV10": [0.37, 0.37, 9.0, 9.7, 10.1], "optB88-vdW": [0.41, 0.41, 8.5, 9.4, 10.0], "RPBE": [0.55, 0.55, 7.1, 8.2, 8.9], "bonds_at_the_saddle": "Cu–I 2.50 Å, I–Al 3.18 Å", "log10_prefactor": 13.0}, {"step": "Al(CH3)2* + CuI* → Al(CH3)2I* + Cu*", "rev-vdW-DF2": [0.0, 5.5, 6.6, 7.4], "r²SCAN+rVV10": [-0.04, 0.77, 4.0, 5.4, 6.4], "optB88-vdW": [-0.12, 0.61, 5.6, 6.8, 7.6], "RPBE": [0.06, 0.75, 4.1, 5.5, 6.5], "bonds_at_the_saddle": "Cu–I 4.21 Å, Al–I 2.64 Å", "log10_prefactor": 12.2}, {"step": "CuI* → CuI(g)", "rev-vdW-DF2": [3.19, 3.19, -17.3, -11.5, -7.5], "r²SCAN+rVV10": [3.51, 3.51, -20.7, -14.3, -9.9], "optB88-vdW": [3.18, 3.18, -17.2, -11.5, -7.5], "RPBE": [2.55, 2.55, -10.5, -5.9, -2.7], "log10_prefactor": 16.5}], "AlH(CH3)2*": [{"step": "AlH(CH3)2* → AlH(CH3)* + CH3*", "values": "as above"}, {"step": "AlH(CH3)2* → Al(CH3)2* + H*", "values": "as above"}, {"step": "AlH(CH3)2* + CuI* → AlH(CH3)2I* + Cu*", "rev-vdW-DF2": [0.25, 5.1, 6.2, 7.1], "r²SCAN+rVV10": [0.22, 0.6, 5.4, 6.6, 7.3], "optB88-vdW": [0.16, 0.59, 5.6, 6.6, 7.4], "RPBE": [0.29, 0.79, 3.4, 4.8, 5.9], "bonds_at_the_saddle": "Cu–I 3.37 Å, Al–I 3.10 Å", "log10_prefactor": 11.8}, {"step": "AlH(CH3)2* → AlH(CH3)2(g)", "rev-vdW-DF2": [1.53, 1.53, 1.5, 4.2, 6.0], "r²SCAN+rVV10": [1.71, 1.71, -0.4, 2.6, 4.7], "optB88-vdW": [1.57, 1.57, 1.2, 3.9, 5.8], "RPBE": [0.97, 0.97, 7.5, 9.1, 10.2], "log10_prefactor": 17.7}], "CH3*": [{"step": "CH3* → CH2* + H*", "rev-vdW-DF2": [-0.02, 1.47, -2.2, 0.3, 2.0], "r²SCAN+rVV10": [-0.15, 1.42, -1.6, 0.7, 2.4], "optB88-vdW": [-0.06, 1.52, -2.7, -0.1, 1.7], "RPBE": [0.11, 1.64, -4.0, -1.2, 0.8], "bonds_at_the_saddle": "C–H 1.74 Å", "log10_prefactor": 13.2}, {"step": "CH3* → CH3(g)", "rev-vdW-DF2": [2.27, 2.27, -7.6, -3.6, -0.8], "r²SCAN+rVV10": [2.11, 2.11, -5.8, -2.1, 0.4], "optB88-vdW": [2.3, 2.3, -7.8, -3.8, -1.0], "RPBE": [1.95, 1.95, -4.1, -0.8, 1.6], "log10_prefactor": 16.4}]}, "the_precursor_alone": {"about": "One dose and purge of the precursor on the clean face at 400 °C, in rev-vdW-DF2's simulation.", "gases_given_off_less_taken_up_per_nm2": {"I2(g)": 3800, "[CuI]3(g)": -2600, "AlI3(g)": 10, "I(g)": 2.8, "[CuI]2(g)": -0.62, "[CuI]4(g)": -0.51, "CuI(g)": -0.5}, "left_on_each_nm2": {"Cu*": 7.0, "I*": 6.0}, "doubt": "For its gases to leave at 400 °C, the model's crowding has to weaken their binding: I2's by at least 1.2 eV. On a real face they may stay, or react in another way.", "one_of_its_routes": "[CuI]3(g) → 3 Cu(s) + 3/2 I2(g)", "steps": [{"step": "[CuI]3(g) → 3 CuI*", "values": "as above"}, {"step": "CuI* → Cu* + I*", "times": "3", "values": "as above"}, {"step": "2 I* → I2(g)", "times": "3/2", "note": "No minimum was found for I2*, whose pieces stand for it.", "rev-vdW-DF2": [3.45, 3.45, -20.8, -14.6, -10.2], "r²SCAN+rVV10": [3.87, 3.87, -25.3, -18.3, -13.3], "optB88-vdW": [3.46, 3.46, -20.9, -14.6, -10.3], "RPBE": [2.77, 2.77, -13.6, -8.6, -5.1], "log10_prefactor": 15.8}, {"step": "Cu* → Cu(s)", "times": "3", "values": "as above"}]}, "by_thermodynamics": {"about": "Each reactant's most favourable overall reaction by itself or with the film, whatever its rate, among the calculated solids and this network's gases, by rev-vdW-DF2's free energy at 300 °C.", "[CuI]3": {"reaction": "4 CuAl2(s) + [CuI]3(g) → AlI3(s) + 7 CuAl(s)", "electronic energy, and free energy at 200, 300 and 400 °C with each gas at 1 bar, in eV": {"rev-vdW-DF2": [-4.59, -3.45, -3.22, -3.0], "r²SCAN+rVV10": [-5.38, -4.24, -4.02, -3.8], "optB88-vdW": [-4.88, -3.74, -3.52, -3.29], "RPBE": [-2.66, -1.52, -1.29, -1.07]}, "agreement": "The functionals agree on the sign at 300 °C, where they differ by up to 2.73 eV, or 91% of its mean size."}, "AlH(CH3)2": {"reaction": "5/3 CuAl2(s) + AlH(CH3)2(g) → 2/3 Al4C3(s) + 5/3 CuAl(s) + 7/2 H2(g)", "electronic energy, and free energy at 200, 300 and 400 °C with each gas at 1 bar, in eV": {"rev-vdW-DF2": [-0.55, -1.9, -2.07, -2.25], "r²SCAN+rVV10": [-0.7, -2.04, -2.22, -2.4], "optB88-vdW": [-0.76, -2.11, -2.28, -2.46], "RPBE": [0.45, -0.9, -1.07, -1.25]}, "agreement": "The functionals agree on the sign at 300 °C, where they differ by up to 1.21 eV, or 63% of its mean size."}}, "decomposition_in_the_gas": {"method": "Single points in Gaussian bases in our DFT code, on PBE0-D3(BJ) structures, for the single steps that a search with the learned potential OrbMol-v2 found likeliest. Saddles have transition-state theory's rates, and bonds that break without one a ceiling, from rejoining at every collision. The rates are for 10 Pa of the vapour in 100 Pa of N2, and are forward ones alone, so less is lost where the products rejoin. Surfaces, chains and routes of several steps aren't counted, and can be far faster. Against 5 measured rates of silanes' and aluminium alkyls' eliminations at high pressure, the rates were off by a mean factor of 18.1 in ωB97M-V, 19.8 in PBE0-D3(BJ) and 86.0 in r²SCAN-D4. As free-energy barriers, in ωB97M-V, 8 differences between them of over 0.2 eV (0.68 on average) were 29% off, and 100% had the right sign. So ωB97M-V missed our pass mark (tenfold, with differences under 50% off and 85% right in sign). No transition metal's rate was checked, nor the slowing at low pressure. These rates aren't in the simulation.", "[CuI]3": {"fastest_at_400_°C": "CuI → Cu + I", "doubts": ["These are the rates of the route through single CuI alone, and neither the vapour's rate nor a ceiling on it: at 300 °C it's mostly oligomers, which may decompose far faster by themselves."], "log10 of the calculated channels' forward rate per second at 200, 300 and 400 °C": {"ωB97M-V": [-33.1, -24.8, -18.9], "PBE0-D3(BJ)": [-33.4, -25.0, -19.1], "r²SCAN-D4": [-36.4, -27.5, -21.3], "ωB97M(2)": [-36.5, -27.6, -21.3]}, "notes_on_the_results": {"doubts": ["The splitting of Cu2I2 or Cu3I3 or Cu4I4 isn't counted as decomposition. In ωB97M-V, under 0.1% of the formula units in 10 Pa are single CuI at 100 °C, and under 0.1% at 400 °C. The total lacks their reactions with each other, and the oligomers' own channels."]}}, "AlH(CH3)2": {"fastest_at_400_°C": "AlH(CH3)2 → AlH(CH3) + CH3", "log10 of a ceiling on the calculated channels' forward rate per second at 200, 300 and 400 °C": {"ωB97M-V": [-20.9, -14.0, -9.5], "PBE0-D3(BJ)": [-19.9, -12.5, -7.8], "r²SCAN-D4": [-18.8, -11.5, -6.9], "ωB97M(2)": [-21.1, -13.9, -9.3], "CCSD(T)": [-20.2, -13.2, -8.7]}, "notes_on_the_results": {"doubts": ["The splitting of Al2H2(CH3)4 or Al3H3(CH3)6 isn't counted as decomposition. In ωB97M-V, under 0.1% of the formula units in 10 Pa are single AlH(CH3)2 at 100 °C, and 99.9% at 400 °C. The total lacks their reactions with each other, and the oligomers' own channels."]}}}}, "simulated_growth": {"about": "Simulated every 25 °C. Growth is the metal's atoms a nm² in the last cycle, and counts from 0.15. It's unlimited, as in chemical vapour deposition, if it's over 30 or if a dose of the precursor by itself still deposits over a quarter as much after 200 to 1,900 s of it, on the shared steps, which lack any traps or routes that this cycle's add. That deposit may then still be changing, by tenfold or more. What one reactant deposits otherwise is named at about that share, and etching is a net loss of the metal. Such rates assume an endless supply of gas. Self-limited growth needn't be saturated, since the cycle may clear the residues that stop a reactant by itself. A window is where growth is self-limited, the metal's share of the deposit is within 9 at.% of the film's, the precursor doesn't go on depositing with its residues, and no foreign solid is named. One is named only if it's favoured at the end of every dose (in unlimited growth, of the precursor's), among the elements and the incomplete set of compounds, nearly all binary, that were calculated. The face also has to hold over one atom a nm² of each of its foreign elements, even if only in whole ligands, so a solid may be favoured within a window too. Of several, the one that gains most for each of its atoms is named, though another may be more stable. All four functionals put every checked deposition from a halide, a carbonyl or RuO4 too far uphill, by about half of its enthalpy's mean size, so a lack of growth, or etching, may be false even where they agree.", "doubt": "For this halide the functionals may err downhill. rev-vdW-DF2's enthalpy of 1/4 [CuI]4(g) → Cu(s) + 1/2 I2(g) at 25 °C is 0.16 eV, 62% under ωB97M-V's 0.42 (which uses the metal's measured sublimation), and optB88-vdW's is near it. So their growth, above all by the precursor alone, may be false or begin too cold. Any metal from the precursor by itself grows at this compound face's rates, though it would soon cover the face, so such growth may be false. AlI3 leaves as fast as its vapour pressure in the model allows at 75 °C in optB88-vdW. That rate is an upper bound, and the pressure can be several powers of ten off, so any etching, onset or end of growth there is unsure. In rev-vdW-DF2 CuI's dose is over 10,000 times its vapour pressure at 50 to 175 °C, so it would probably just condense there. The model doesn't let it, so any growth there may be false. In rev-vdW-DF2 at 50 to 225 °C a dose converts or removes nearly all of the main solid in the one layer within reach, so with a deeper reach it might go on. Near or below the simulated amounts of Cu*, CH3*, CH* and I*, DFT's layers rebuild the face or react, so their saturation is unsure, and a real face may go on reacting.", "rev-vdW-DF2": {"outcomes": {"50 °C": "unlimited growth; a dose converts or removes nearly all of the main solid within reach, so the amounts may depend on that assumed depth; the co-reactant by itself, from the clean face, goes on depositing its own metal", "75 to 125 °C": "unlimited growth, off the film's composition; a dose converts or removes nearly all of the main solid within reach, so the amounts may depend on that assumed depth; the co-reactant by itself, from the clean face, goes on depositing its own metal", "150 to 225 °C": "unlimited growth, off the film's composition, with solid C favoured; a dose converts or removes nearly all of the main solid within reach, so the amounts may depend on that assumed depth; the co-reactant by itself, from the clean face, goes on depositing its own metal", "250 to 325 °C": "unlimited growth, off the film's composition, with solid C favoured; the co-reactant by itself, from the clean face, goes on depositing its own metal", "350 to 425 °C": "unlimited growth, off the film's composition; the co-reactant by itself, from the clean face, goes on depositing its own metal", "450 to 650 °C": "unlimited growth, off the film's composition, with solid C favoured; the co-reactant by itself, from the clean face, goes on depositing its own metal"}, "°C": [100, 150, 200, 250, 300, 350, 400], "Cu in a cycle": [77, 83, 79, 79, 120, 1800, 6900], "Al in a cycle": [970, 13000, 110000, 620000, 2500000, 4500000, 4200000], "Cu from the precursor alone": [0.047, 1.1, 14, 100, 550, 2300, 7600], "atoms from AlH(CH3)2 alone, in one dose after a long exposure of the clean face": [880, 13000, 110000, 620000, 2500000, 4500000, 4200000]}, "r²SCAN+rVV10": {"outcomes": {"50 °C": "growth, off the film's composition; a dose converts or removes nearly all of the main solid within reach, so the amounts may depend on that assumed depth; the co-reactant by itself, from the clean face, goes on depositing its own metal", "75 to 125 °C": "unlimited growth, off the film's composition; a dose converts or removes nearly all of the main solid within reach, so the amounts may depend on that assumed depth; the co-reactant by itself, from the clean face, goes on depositing its own metal", "150 to 375 °C": "unlimited growth, off the film's composition, with solid C favoured; a dose converts or removes nearly all of the main solid within reach, so the amounts may depend on that assumed depth; the co-reactant by itself, from the clean face, goes on depositing its own metal", "400 to 425 °C": "unlimited growth, off the film's composition; a dose converts or removes nearly all of the main solid within reach, so the amounts may depend on that assumed depth; the co-reactant by itself, from the clean face, goes on depositing its own metal", "450 to 475 °C": "unlimited growth, off the film's composition; the co-reactant by itself, from the clean face, goes on depositing its own metal", "500 to 650 °C": "unlimited growth, off the film's composition, with solid C favoured; the co-reactant by itself, from the clean face, goes on depositing its own metal"}, "°C": [100, 150, 200, 250, 300, 350, 400], "Cu in a cycle": [36, 53, 36, 63, 67, 69, 160], "Al in a cycle": [900, 14000, 30000, 290000, 2000000, 5700000, 4800000], "Cu from the precursor alone": [0, 0, 0.066, 0.58, 4.1, 24, 110], "atoms from AlH(CH3)2 alone, in one dose after a long exposure of the clean face": [900, 14000, 28000, 290000, 2000000, 5700000, 4800000], "still_changing_in_the_last_cycle": "150 to 200 °C"}, "optB88-vdW": {"outcomes": {"50 °C": "self-limited growth, off the film's composition; a dose converts or removes nearly all of the main solid within reach, so the amounts may depend on that assumed depth", "75 °C": "unlimited growth, off the film's composition; a dose converts or removes nearly all of the main solid within reach, so the amounts may depend on that assumed depth", "100 to 125 °C": "unlimited growth, with solid CuI favoured; a dose converts or removes nearly all of the main solid within reach, so the amounts may depend on that assumed depth; the co-reactant by itself, from the clean face, goes on depositing its own metal", "150 °C": "unlimited growth, off the film's composition, with solid CuI favoured; a dose converts or removes nearly all of the main solid within reach, so the amounts may depend on that assumed depth; the co-reactant by itself, from the clean face, goes on depositing its own metal", "175 to 225 °C": "unlimited growth, off the film's composition, with solid C favoured; a dose converts or removes nearly all of the main solid within reach, so the amounts may depend on that assumed depth; the co-reactant by itself, from the clean face, goes on depositing its own metal", "250 to 375 °C": "unlimited growth, off the film's composition, with solid C favoured; the co-reactant by itself, from the clean face, goes on depositing its own metal", "400 °C": "unlimited growth, off the film's composition; the co-reactant by itself, from the clean face, goes on depositing its own metal", "425 to 650 °C": "unlimited growth, off the film's composition, with solid C favoured; the co-reactant by itself, from the clean face, goes on depositing its own metal"}, "°C": [100, 150, 200, 250, 300, 350, 400], "Cu in a cycle": [58, 80, 81, 81, 110, 1400, 6500], "Al in a cycle": [97, 600, 5400, 38000, 180000, 670000, 1500000], "Cu from the precursor alone": [0.048, 1.1, 14, 110, 560, 2300, 7700], "atoms from AlH(CH3)2 alone, in one dose after a long exposure of the clean face": [28, 500, 5300, 38000, 180000, 670000, 1500000]}, "RPBE": {"outcomes": {"50 to 75 °C": "self-limited growth, off the film's composition; a dose converts or removes nearly all of the main solid within reach, so the amounts may depend on that assumed depth", "100 °C": "unlimited growth, off the film's composition; a dose converts or removes nearly all of the main solid within reach, so the amounts may depend on that assumed depth", "125 to 150 °C": "unlimited growth; a dose converts or removes nearly all of the main solid within reach, so the amounts may depend on that assumed depth; the co-reactant by itself, from the clean face, goes on depositing its own metal", "175 to 200 °C": "unlimited growth, off the film's composition; a dose converts or removes nearly all of the main solid within reach, so the amounts may depend on that assumed depth; the co-reactant by itself, from the clean face, goes on depositing its own metal", "225 to 250 °C": "unlimited growth, off the film's composition, with solid C favoured; a dose converts or removes nearly all of the main solid within reach, so the amounts may depend on that assumed depth; the co-reactant by itself, from the clean face, goes on depositing its own metal", "275 to 300 °C": "unlimited growth, off the film's composition, with solid C favoured; the co-reactant by itself, from the clean face, goes on depositing its own metal", "325 to 575 °C": "unlimited growth, off the film's composition, with solid C favoured; a dose converts or removes nearly all of the main solid within reach, so the amounts may depend on that assumed depth; the co-reactant by itself, from the clean face, goes on depositing its own metal", "600 to 650 °C": "unlimited growth, off the film's composition, with solid C favoured; the co-reactant by itself, from the clean face, goes on depositing its own metal"}, "°C": [100, 150, 200, 250, 300, 350, 400], "Cu in a cycle": [34, 63, 71, 72, 1.5, 56, 91], "Al in a cycle": [36, 130, 390, 880, 1100, 1300, 1800], "Cu from the precursor alone": [0, 0.0066, 0.061, 0.38, 1.6, 5.8, 17], "atoms from AlH(CH3)2 alone, in one dose after a long exposure of the clean face": [2.6, 48, 320, 810, 1100, 1200, 1700]}, "rev-vdW-DF2, if every adsorbate crowds every other": {"50 °C": "no growth of CuAl2; the co-reactant by itself, from the clean face, goes on depositing its own metal", "75 to 100 °C": "growth; a dose converts or removes nearly all of the main solid within reach, so the amounts may depend on that assumed depth; the co-reactant by itself, from the clean face, goes on depositing its own metal", "125 °C": "the cycles deposit an excess of the co-reactant's metal, off the film's composition; a dose converts or removes nearly all of the main solid within reach, so the amounts may depend on that assumed depth; the co-reactant by itself, from the clean face, goes on depositing its own metal", "150 to 175 °C": "unlimited growth, off the film's composition; a dose converts or removes nearly all of the main solid within reach, so the amounts may depend on that assumed depth; the co-reactant by itself, from the clean face, goes on depositing its own metal", "200 °C": "unlimited growth, off the film's composition, with solid C favoured; a dose converts or removes nearly all of the main solid within reach, so the amounts may depend on that assumed depth; the co-reactant by itself, from the clean face, goes on depositing its own metal", "225 to 250 °C": "unlimited growth, off the film's composition, with solid C favoured", "275 to 350 °C": "unlimited growth, off the film's composition, with solid C favoured; the co-reactant by itself, from the clean face, goes on depositing its own metal", "375 to 400 °C": "unlimited growth, off the film's composition; the co-reactant by itself, from the clean face, goes on depositing its own metal", "425 °C": "unlimited growth, off the film's composition", "450 to 575 °C": "unlimited growth, off the film's composition, with solid C favoured", "600 to 650 °C": "unlimited growth, off the film's composition, with solid C favoured; the co-reactant by itself, from the clean face, goes on depositing its own metal"}, "rev-vdW-DF2, if a metal atom can join or leave the film with one halogen, as at a kink": {"50 °C": "unlimited growth; a dose converts or removes nearly all of the main solid within reach, so the amounts may depend on that assumed depth; the co-reactant by itself, from the clean face, goes on depositing its own metal", "75 to 125 °C": "unlimited growth, off the film's composition; a dose converts or removes nearly all of the main solid within reach, so the amounts may depend on that assumed depth; the co-reactant by itself, from the clean face, goes on depositing its own metal", "150 to 225 °C": "unlimited growth, off the film's composition, with solid C favoured; a dose converts or removes nearly all of the main solid within reach, so the amounts may depend on that assumed depth; the co-reactant by itself, from the clean face, goes on depositing its own metal", "250 to 325 °C": "unlimited growth, off the film's composition, with solid C favoured; the co-reactant by itself, from the clean face, goes on depositing its own metal", "350 to 425 °C": "unlimited growth, off the film's composition; the co-reactant by itself, from the clean face, goes on depositing its own metal", "450 to 650 °C": "unlimited growth, off the film's composition, with solid C favoured; the co-reactant by itself, from the clean face, goes on depositing its own metal"}}, "one_simulated_cycle": {"about": "Cycle 100 of rev-vdW-DF2's simulation at 50 °C, on each nm². Only the largest amounts are given.", "doses": [{"dose": "[CuI]3", "gases_given_off_less_taken_up": {"[CuI]3(g)": -13, "AlI3(g)": 6.2, "H2(g)": 5.8, "Al(CH3)I2(g)": 3.8, "Al(CH3)2I(g)": 3.2, "[CuI]4(g)": -0.92, "[AlH(CH3)2]2(g)": 0.49}, "left_after_its_purge": {"I*": 6.2, "Cu*": 4.8, "AlI3*": 2.5, "H*": 0.16}, "change_in_solids": {"Cu(s)": 24, "Cu3Al(s)": 6.4, "CuAl2(s)": -5.0, "Cu9Al4(s)": 0.02}}, {"dose": "AlH(CH3)2", "gases_given_off_less_taken_up": {"Al(CH3)3(g)": 190, "[AlH(CH3)2]2(g)": -150, "H2(g)": 140, "Al(CH3)2I(g)": 14, "AlH(CH3)2(g)": -0.087, "Al(CH3)I2(g)": 0.0098, "[AlH(CH3)2]3(g)": -0.007}, "left_after_its_purge": {"Al*": 6.7, "AlH2(CH3)*": 5.6, "CH3*": 5.5, "AlH(CH3)*": 1.0, "H*": 0.46, "AlH(CH3)2*": 0.058}, "change_in_solids": {"CuAl2(s)": 48, "Cu(s)": -24, "Cu3Al(s)": -6.4, "Al(s)": 0.098, "CuAl(s)": 0.055}}], "atoms_still_piling_up_in_each_cycle": {"Al": 0.17, "H": 0.01}}, "simulated_window_up_to_400_°C": {"rev-vdW-DF2": "none", "r²SCAN+rVV10": "none", "optB88-vdW": "none", "RPBE": "none", "agreement": "No functional has one.", "rev-vdW-DF2, if every adsorbate crowds every other": "none", "rev-vdW-DF2, if the steps whose tops weren't found have no barrier": "none", "rev-vdW-DF2, if a metal atom can join or leave the film with one halogen, as at a kink": "none", "self-limited growth, without the window's other conditions": {"rev-vdW-DF2": "none", "r²SCAN+rVV10": "none", "optB88-vdW": "50 °C", "RPBE": "50 to 75 °C"}}}